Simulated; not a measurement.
{"formula": "Sr2Pd2Bi3", "space_group": "Cmcm", "property": "orbital make-up of the electronic states", "method": {"name": "r²SCAN+rVV10, with Löwdin's projections of the states", "program": "our DFT code", "known_error": "In our tests on 61 crystals, our DFT code and VASP agreed within 0.05 eV on a centre and 1 point on a share nine times in ten, but another choice of orbitals often changes a share by 10 to 60% of itself, and typically moves a centre by 0.1 eV, or by 0.3 for an early metal's d and 0.7 for a metal's p."}, "notes": ["Our DFT code projects the states on free atoms' orbitals, made orthogonal by Löwdin's method, and our own script averages over energy, so counts and shares are approximate.", "A shell's centre is the mean energy of the middle 80% of its filled states, over all its element's atoms, and its marks are the means around their 10% and 90% points. Its count includes its share of the bonds, so a formally empty shell has one too.", "Energies are from the Fermi level, and states are counted down to −12 eV, or −17 for Bi 6s and Bi 6p. A shell may have gaps between its marks, so its centre is a mean and needn't be a level. Weight in a distant band can pull a mark far out, and the centre too.", "Densities of states are of both spins, and are converged to about 5%, except beside narrow peaks and in dips. Those at the Fermi level are averaged over about 0.1 eV, so beside a steep edge they take in its tail.", "The rest of the states lies in shells that aren't named, such as most elements' outer s, or in no orbital, as between the atoms. Most metals' empty p shells aren't projected on, so their neighbours' counts and shares take in part of that weight.", "The empty d shell of Sr is projected on for the shares, and not for the counts.", "The d shell of Sr is wide enough to take in part of the neighbours' states, so its weight at the Fermi level can be too high.", "These states are calculated without spin–orbit coupling, which would split Bi 6p."], "values": {"filled_shells": {"Pd 4d": {"electrons_per_atom": 9.5, "centre_eV": -2.83, "lower_mark_eV": -4.2, "upper_mark_eV": -1.5}, "Bi 6s": {"electrons_per_atom": 1.8, "centre_eV": -11.06, "lower_mark_eV": -11.9, "upper_mark_eV": -6.9}, "Bi 6p": {"electrons_per_atom": 3.8, "centre_eV": -2.61, "lower_mark_eV": -4.6, "upper_mark_eV": -0.7}}, "states_at_the_fermi_level_per_eV_per_atom": 0.33, "mean_states_per_eV_per_atom_in_ranges_from_the_fermi_level": {"−1.5 to 0 eV": 0.55, "−0.3 to 0 eV": 0.38, "0 to 0.3 eV": 0.33, "0 to 1.5 eV": 0.41}, "shares_at_the_fermi_level_percent": {"Bi 6p": 50, "Sr 4d": 19, "Pd 4d": 18, "Bi 6s": 3, "the rest": 9}, "states_at_the_fermi_level_per_eV_per_atom_of_its_element": {"Sr 4d": 0.22, "Pd 4d": 0.21, "Bi 6s": 0.026, "Bi 6p": 0.39}}, "structure": {"cell": {"a": 4.851, "b": 21.505, "c": 7.374}, "sites": [["Sr", "4c", 0, 0.0307, 0.25], ["Sr", "4c", 0, 0.8366, 0.25], ["Pd", "8f", 0, 0.2924, 0.5482], ["Bi", "4c", 0, 0.2141, 0.25], ["Bi", "8f", 0, 0.4211, 0.0342]], "relaxed_in": "r²SCAN+rVV10", "starting_structure": "a calculated one from the Alexandria database"}, "ground_state": {"method": "r²SCAN+rVV10", "program": "our DFT code", "energy_above_hull_meV_per_atom": 45, "magnetic_order": "none"}, "notes_on_the_results": {"notes": ["Within 1.5 eV of the Fermi level the density of states, per eV and atom and averaged over about 0.1 eV, is highest (0.87) at −1.45 eV. Within 1.5 eV of the Fermi level it is lowest (0.21) at the upper end of that range."]}, "run_times": {"this_property": ["Our DFT code, r²SCAN+rVV10 single point with density of states, 2 runs (14 atoms, 320 k-points, 1,764-point k-mesh for the density of states): 82 s to 2.2 min each on 16 vCPUs.", "Of these, the runs added for the analysis of the shells (methods run: r²SCAN+rVV10) used 22 vCPU-minutes.", "Of these, the runs added for the analysis of the Fermi level (methods run: r²SCAN+rVV10) used 35 vCPU-minutes.", "A calculation may also rest on runs that weren't added for it."]}}